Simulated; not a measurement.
{"formula": "C7H15BrN2O", "space_group": "P2_1", "property": "refractive index and optical absorption", "method": {"name": "r²SCAN+rVV10 by independent particles, moved to HSE06's gap, without excitons, local fields, phonons or spin–orbit coupling", "program": "dft", "known_error": "In our tests on three crystals of molecules or rare-gas atoms the refractive index was 6 to 9% too high, partly because their relaxed cells are denser than the measured ones."}, "notes": ["The onsets rest on HSE06's gap, which is too narrow in such crystals, and leave out excitons, which lower a real edge and so take back much of that error, or reverse it. In our two tests, that gap lay 0.3 and 0.4 eV above the measured edge of absorption.", "The remaining notes are on the crystal's structure and ground state.", "In a crystal of molecules, the gap in r²SCAN+rVV10 was typically 35 to 45% narrower than by G₀W₀ in our tests."], "caution": "Some of these results are doubtful; see the notes after them.", "values": {"refractive_index_at_long_wavelengths": 1.59, "electronic_permittivity": 2.52, "refractive_index_at_589_nm": 1.6, "refractive_index_at_589_nm_by_polarisation": {"at 31° from a": 1.58, "at 15° from c": 1.59, "along b": 1.64}, "birefringence_at_long_wavelengths": 0.056, "birefringence_at_589_nm": 0.06, "abbe_number": 51, "onset_of_direct_absorption_at_1_per_μm_eV": 6.25, "onset_above_band_gap_eV": 0.07, "onset_of_direct_absorption_at_10_per_μm_eV": 6.36, "direct_absorption_at_589_nm_per_μm": 0, "efficiency_of_an_ideal_solar_cell_0.5_μm_thick_by_direct_absorption_percent": 0.0}, "structure": {"cell": {"a": 7.44, "b": 9.004, "c": 7.815, "beta": 106.33}, "sites": [["C", "2a", 0.0652, -0.0064, 0.2534], ["C", "2a", 0.083, 0.844, 0.1914], ["C", "2a", 0.0932, 0, 0.4573], ["C", "2a", 0.2583, 0.9382, 0.8583], ["C", "2a", 0.2917, 0.9531, 0.5514], ["C", "2a", 0.3723, 0.1679, 0.7575], ["C", "2a", 0.4332, 0.4479, 0.1946], ["H", "2a", 0.0756, 0.5344, 0.8135], ["H", "2a", 0.0671, 0.1161, 0.4856], ["H", "2a", 0.1587, 0.4462, 0.5431], ["H", "2a", 0.1181, 0.985, 0.8184], ["H", "2a", 0.1666, 0.0656, 0.2159], ["H", "2a", 0.2529, 0.8183, 0.8399], ["H", "2a", 0.2301, 0.2107, 0.7211], ["H", "2a", 0.3011, 0.8319, 0.5533], ["H", "2a", 0.3315, 0.9669, 0.9956], ["H", "2a", 0.3538, 0.4993, 0.2765], ["H", "2a", 0.3879, 0.9979, 0.4816], ["H", "2a", 0.377, 0.4813, 0.0558], ["H", "2a", 0.4352, 0.3275, 0.2081], ["H", "2a", 0.4495, 0.2125, 0.6695], ["H", "2a", 0.4437, 0.1961, 0.8953], ["O", "2a", 0.0331, 0.4043, 0.4915], ["N", "2a", 0.0949, 0.724, 0.1431], ["N", "2a", 0.3685, 0.0023, 0.7425], ["Br", "2a", 0.408, 0.5623, 0.7151]], "relaxed_in": "r²SCAN+rVV10", "starting_structure": "a measured one from the Crystallography Open Database"}, "ground_state": {"method": "r²SCAN+rVV10", "program": "dft", "energy_above_hull_meV_per_atom": 178, "magnetic_order": "none"}, "notes_on_the_results": {"notes": ["Every transition is moved up by 0.90 eV, which makes the least direct gap 6.23 eV, as in HSE06. The band gap in HSE06 is 6.19 eV, and without phonons nothing is absorbed between the two.", "The transition across r²SCAN+rVV10's least direct gap, at Γ, is weak: its Kane energy 2|p|²/m is 0.09 eV, as a mean over polarisations. The first transition at that point whose mean Kane energy is 1 eV or more lies 0.08 eV higher.", "The polarisations' onsets lie close together: their spread, from where one reaches 1 per μm to where all do, is 0.07 eV.", "Up to 13 eV, the mean ε₂, smoothed by 0.1 eV, has peaks of 0.76 at 6.7 eV, 1.7 at 7.7 eV, 3.4 at 9.1 eV and 2.9 at 12.6 eV.", "Spin–orbit coupling, which is left out, narrows the least direct gap by 0.13 eV, and may move the onsets by as much."]}, "run_times": {"this_property": ["HSE06 single point with band energies (52 atoms, 12 k-points, bands at 7 k-points): 38 s on 16 vCPUs (AMD EPYC).", "r²SCAN+rVV10 single point with independent-particle optics (52 atoms, 36 k-points, 18-point k-mesh for the optics, 190 bands, k·p interpolation between the k-points): 34 s on 16 vCPUs (AMD EPYC).", "r²SCAN+rVV10 single point with independent-particle optics (52 atoms, 36 k-points, 1 k-point for the optics, 84 empty bands): 35 s on 16 vCPUs (AMD EPYC).", "Together these used 29 vCPU-minutes."]}}